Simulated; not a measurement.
{"formula": "BiSiSe3", "space_group": "R-3", "property": "lattice thermal conductivity", "of": {"temperature_K": 600}, "method": {"name": "the phonons' Boltzmann equation with three-phonon, four-phonon and isotope scattering, and wave-like tunnelling between branches, on forces from r²SCAN+rVV10", "program": "The DFT code, phono3py 4.13 and FourPhonon 1.3, with our own scripts for the force constants", "known_error": "In our test of r²SCAN+rVV10 near 300 K on 14 crystals of layers or chains, and none of molecules, it was typically a factor of 1.4 from the measured value, and mostly too high."}, "notes": ["The crystal is taken as perfectly ordered, and any mixing of its elements on one kind of site, as in a solid solution, would usually lower the conductivity, and greatly if their masses differ widely.", "The conductivity is a mean over directions, for the perfect lattice as it is at 0 K, whether or not that survives to this temperature.", "The force constants were fitted to the forces in 142 randomly displaced supercells, with Born charges found by perturbation theory with r²SCAN.", "The strongest bonds set the cubic forces' share, which says little of a loosely held atom.", "The carriers' medians are weighted by the heat that each mode carries, and that of the free path needn't be the product of the other two. These medians follow whichever modes still carry the heat, so more scattering can raise them.", "Branches are counted from the lowest at each wavevector.", "The phonons' mesh has 1,089 wavevectors, and a listed mode's share of the heat is that of all its equivalent wavevectors together. The modes nearest Γ also stand for the longer waves that the mesh misses, so their shares, and those of the lowest frequencies, depend on the mesh.", "Tunnelling between branches is in the conductivity, and is left out of the shares of the heat and of the medians.", "The grains' walls are taken to scatter every phonon.", "Wavevectors q are in the reciprocal axes of the conventional cell.", "The vibrations are calculated without spin–orbit coupling, which can shift them with such heavy atoms.", "The remaining notes are on the crystal's structure and ground state.", "The ground state's two gaps alone don't show whether spin–orbit coupling has inverted the bands.", "Without spin–orbit coupling, the gap in r²SCAN+rVV10 of a compound of Pb, Bi or Po can be far wider than the real one, as it is in PbTe and Bi₂Te₃.", "With spin–orbit coupling a gap in r²SCAN+rVV10 is usually too narrow, unless the bands are inverted, so it needn't be nearer the real one than the gap without."], "caution": "Some of these results are doubtful; see the notes after them.", "structure": {"cell": {"a": 6.797, "c": 20.546}, "sites": [["Bi", "6c", 0, 0, 0.1671], ["Si", "6c", 0, 0, 0.4442], ["Se", "18f", 0.0018, 0.3207, 0.5908]], "relaxed_in": "r²SCAN+rVV10", "starting_structure": "a guess, made by putting other elements into another crystal's structure, and relaxing or resizing it with learned potentials"}, "values": {"conductivity_W_per_m_K": 1.3, "conductivity_by_axis_W_per_m_K": {"a": 1.7, "b": 1.7, "c": null}, "isotopically_pure_conductivity_W_per_m_K": 1.3, "conductivity_in_100_nm_grains_W_per_m_K": 0.99, "frequency_below_which_heat_is_carried_in_100_nm_grains_cm-1": {"50%": 30, "90%": 77}, "percent_of_heat_by_the_lowest_three_branches_in_100_nm_grains": 59, "lattice_thermal_diffusivity_mm2_per_s": 0.9, "isochoric_heat_capacity_MJ_per_m3_K": 1.48, "heat_carriers": {"median_free_path_nm": 27, "median_speed_km_per_s": 1.8, "median_lifetime_ps": 15, "percent_of_heat_capacity_that_carries_half_the_heat": 0.91}, "frequency_below_which_heat_is_carried_cm-1": {"50%": 24, "90%": 69}, "percent_of_heat_by_frequency_cm-1": {"0 to 20": 35, "20 to 30": 26, "30 to 40": 14, "40 to 50": 7, "50 to 60": 4, "60 to 70": 4, "70 to 80": 3, "80 to 90": 1, "90 to 100": 2, "over 100": 4}, "percent_of_heat_by_branch": {"1": 29, "2": 22, "3": 17, "4": 18, "5": 3, "6": 4, "7 to 30": 7}, "modes_that_carry_the_most_heat": [{"branch": 3, "at": "q = (1/11, 0, 0)", "equivalent_wavevectors": 6, "frequency_cm-1": 19, "speed_km_per_s": 3.6, "lifetime_ps": 33, "percent_of_heat": 5.3}, {"branch": 2, "at": "q = (1/11, 0, 0)", "equivalent_wavevectors": 6, "frequency_cm-1": 11, "speed_km_per_s": 2.1, "lifetime_ps": 76, "percent_of_heat": 4.2}, {"branch": 3, "at": "q = (1/11, 0, 1/3)", "equivalent_wavevectors": 6, "frequency_cm-1": 21, "speed_km_per_s": 3.2, "lifetime_ps": 28, "percent_of_heat": 3.5}, {"branch": 3, "at": "q = (0, 1/11, 1/3)", "equivalent_wavevectors": 6, "frequency_cm-1": 20, "speed_km_per_s": 3.3, "lifetime_ps": 28, "percent_of_heat": 3.5}, {"branch": 1, "at": "q = (0, 1/11, 1/3)", "equivalent_wavevectors": 6, "frequency_cm-1": 12, "speed_km_per_s": 2.2, "lifetime_ps": 60, "percent_of_heat": 3.4}, {"branch": 1, "at": "q = (1/11, 0, 1/3)", "equivalent_wavevectors": 6, "frequency_cm-1": 11, "speed_km_per_s": 2.0, "lifetime_ps": 50, "percent_of_heat": 2.3}, {"branch": 2, "at": "q = (0, 1/11, 1/3)", "equivalent_wavevectors": 6, "frequency_cm-1": 13, "speed_km_per_s": 1.7, "lifetime_ps": 57, "percent_of_heat": 1.9}, {"branch": 2, "at": "q = (1/11, 0, 1/3)", "equivalent_wavevectors": 6, "frequency_cm-1": 13, "speed_km_per_s": 1.6, "lifetime_ps": 64, "percent_of_heat": 1.9}], "heat_capacity_weighted_anharmonic_linewidth_percent_of_frequency": 4.7, "cubic_forces_at_classical_thermal_displacements_percent_of_harmonic": 24, "four_phonon_percent_of_heat_carrying_phonons_scattering": 14, "tunnelling_percent_of_conductivity": 13}, "ground_state": {"method": "r²SCAN+rVV10", "program": "dft", "energy_above_hull_meV_per_atom": 0, "magnetic_order": "none"}, "notes_on_the_results": {"notes": ["The lowest value by direction isn't settled, since much of it is tunnelling between modes, which this method overestimates across weakly bound layers or chains. So only the highest counts as a value.", "The conductivity would be 16% higher without four-phonon scattering, and 3% lower in the relaxation-time approximation.", "Our own correction for the longest sound waves, which phono3py's mesh samples poorly, gives 10% of the conductivity.", "Tunnelling isn't calculated again for the mean values without four-phonon scattering, with one isotope of each element and in grains, but is held at 0.17 W/(m K).", "By the fitted force constants, the lowest optical mode at Γ is 31 cm⁻¹, with 76% of its kinetic energy on Bi and 24% on Se; and the lowest mode of the waves that double the cell, at q = (0, 0, 3/2), is 17 cm⁻¹, moving the atoms mostly perpendicular to c, with 51% of its kinetic energy on Bi and 44% on Se. Under 40 cm⁻¹ the fit can be off by tens of cm⁻¹, and can hide a weak instability.", "At 600 K its phonons are strongly damped. Heat then also shifts their frequencies, which is left out, and can change the value by a third or more.", "A separate calculation of its harmonic spectrum, by frozen waves, found no imaginary mode at its own wavevectors."]}, "run_times": {"this_property": ["Drawing of randomly displaced supercells: 1 s on 4 vCPUs (Intel Xeon).", "r²SCAN+rVV10 single point, 130 runs: from 7 s (30 atoms, 2×2×2 k-mesh) to 60 s (50 atoms, 2×2×2 k-mesh) on 16 vCPUs, summing to 35 min.", "r²SCAN+rVV10 single point, 16 runs (30 atoms, 6 k-points): 15 to 24 s each on 4 vCPUs (AMD EPYC), summing to 5.1 min.", "r²SCAN DFPT permittivity and Born charges with their ground state (10 atoms, 98 k-points, further k-points of its own for the field's response): 57 s on 16 vCPUs (AMD EPYC).", "phono3py and FourPhonon, phonon Boltzmann transport with three-phonon scattering and randomly sampled four-phonon processes, after a fit of force constants to given forces (10 atoms, 1,089 three-phonon q-points): 3.9 min on 16 vCPUs (AMD EPYC).", "Together these used 11 vCPU-hours."]}}